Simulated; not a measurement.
{"formula": "Ba6AgIn2N", "space_group": "P2_1/c", "property": "electric field gradients and quadrupole couplings", "method": {"name": "r²SCAN", "program": "dft", "known_error": "In our tests on 74 crystals, none a known magnet or with a U, 83 quadrupole couplings lay typically 10% from the measured ones, but small ones can be far off, and in four salts with nearly degenerate d orbitals Fe's Mössbauer splittings were mostly 1.6 to 3 times too large."}, "notes": ["The gradients are for atoms at rest. Vzz is the tensor's principal value of largest size. A coupling is the size of eQVzz/h, for the isotope's tabulated quadrupole moment Q (Stone, IAEA, INDC(NDS)-0833, 2021). A site's number counts its element's sites in the structure's order.", "Spin–orbit coupling is left out, which can move the gradients at and beside In. In our tests it moved some heavy elements' by next to nothing, and Bi's in Bi₂Se₃ by over half.", "At Ba1, Ba2, Ba3, Ag and N, a coarser mesh of k-points may change the gradient by up to a quarter, or by 0.04 × 10²¹ V/m² where it is small.", "The gradients are those of the magnetic state, whose order, uneven filling of the orbitals or slight distortion can give a site a gradient or an asymmetry that the structure's symmetry forbids. Where it makes a site's atoms differ, the largest is given. An NQR line leaves out the hyperfine field of that order, which would split it.", "The remaining notes are on the crystal's structure and ground state.", "r²SCAN can give a metal moments that are too large, or that the real one lacks, and can choose the wrong order."], "caution": "Some of these results are doubtful; see the notes after them.", "structure": {"cell": {"a": 8.136, "b": 8.531, "c": 14.193, "beta": 124.37}, "sites": [["Ba", "4e", 0.1732, 0.1743, 0.4539], ["Ba", "4e", 0.287, 0.7212, 0.4567], ["Ba", "4e", 0.3611, 0.0182, 0.2742], ["Ag", "2a", 0, 0, 0], ["In", "4e", 0.2286, 0.0687, 0.7515], ["N", "2d", 0.5, 0, 0.5]], "relaxed_in": "r²SCAN", "starting_structure": "a calculated one from the Alexandria database"}, "values": {"sites": {"Ba1": {"Vzz_1e21_V_per_m2": -11.2, "asymmetry": 0.39, "isotope": "137Ba", "quadrupole_coupling_size_MHz": 64.0, "highest_NQR_line_MHz": 32.8}, "Ba2": {"Vzz_1e21_V_per_m2": -13.1, "asymmetry": 0.59, "isotope": "137Ba", "quadrupole_coupling_size_MHz": 74.6, "highest_NQR_line_MHz": 39.4}, "Ba3": {"Vzz_1e21_V_per_m2": -13.3, "asymmetry": 0.41, "isotope": "137Ba", "quadrupole_coupling_size_MHz": 76.1, "highest_NQR_line_MHz": 39.1}, "Ag": {"Vzz_1e21_V_per_m2": 1.89, "asymmetry": 0.45}, "In": {"Vzz_1e21_V_per_m2": -3.02, "asymmetry": 0.92, "Vzz_axis": "towards a neighbouring Ba", "isotope": "115In", "quadrupole_coupling_size_MHz": 56.3, "highest_NQR_line_MHz": 8.71}, "N": {"Vzz_1e21_V_per_m2": -0.56, "asymmetry": 0.32, "isotope": "14N", "quadrupole_coupling_size_MHz": 0.279, "highest_NQR_line_MHz": 0.231}}}, "ground_state": {"method": "r²SCAN", "program": "dft", "energy_above_hull_meV_per_atom": 55, "magnetic_order": "ferromagnetic"}, "notes_on_the_results": {"notes": ["At In, a coarser mesh of k-points changes the gradient by 9%.", "By Löwdin's projections, In's p orbital along the axis of Vzz holds 0.81 electrons, and the two across it 0.79 each on average. These counts move charge from anions to cations, so they compare only between sites with like neighbours, and to about 0.03 electron. In our tests an imbalance of under 0.2 electron followed the gradient poorly.", "Where the asymmetry is near 1, Vzz's sign and axis say little."]}, "run_times": {"this_property": ["r²SCAN single point with electric field gradients, 2 runs (20 atoms, spin-polarised): 96 s (120 k-points) and 5.6 min (252 k-points) on 16 vCPUs.", "r²SCAN single point (20 atoms, 192 k-points, spin-polarised): 8.1 min on 16 vCPUs (Intel Xeon).", "Together these used 4.1 vCPU-hours."]}}